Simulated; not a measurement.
{"formula": "Ca2MgSb2", "space_group": "Cmc2_1", "property": "band gap under pressure", "method": {"name": "r²SCAN+rVV10, from cells of slightly less and more volume with the shape and atoms relaxed, at 0 K", "program": "dft", "known_error": "In our tests of r²SCAN on nine mostly stiff crystals without moments, the gap's dE/d ln V was on average 1.0 eV from the measured one and its dE/dP 7 meV per GPa, though a soft crystal's error per GPa can be many times that."}, "notes": ["The slopes leave out spin–orbit coupling, which can change them.", "The remaining notes are on the crystal's structure and ground state.", "Without spin–orbit coupling, a narrow gap in r²SCAN+rVV10 of a compound of Sb, Te, Hg or Tl can be too wide as well as too narrow.", "With spin–orbit coupling a gap in r²SCAN+rVV10 is usually too narrow, so it needn't be nearer the real one than the gap without."], "values": {"gap_slope_with_pressure_meV_per_GPa": -246, "gap_slope_with_log_volume_eV": 7.59, "least_direct_gap_slope_with_log_volume_eV": 6.19, "hydrostatic_bulk_modulus_GPa": 30.9}, "structure": {"cell": {"a": 4.631, "b": 17.309, "c": 7.39}, "sites": [["Ca", "4a", 0, 0.0254, 0], ["Ca", "4a", 0, 0.1987, 0.3209], ["Mg", "4a", 0, 0.4013, 0.1663], ["Sb", "4a", 0, 0.177, 0.767], ["Sb", "4a", 0, 0.4349, 0.7834]], "relaxed_in": "r²SCAN+rVV10", "starting_structure": "a calculated one from the Open Quantum Materials Database"}, "ground_state": {"method": "r²SCAN+rVV10", "program": "dft", "energy_above_hull_meV_per_atom": 0, "band_gap_eV": 0.81, "band_gap_with_spin_orbit_eV": 0.68, "magnetic_order": "none"}, "notes_on_the_results": {"notes": ["With 2% less and more volume (steps of 0.02 in ln V), and the shape and atoms relaxed, the pressure changes by +0.62 and −0.61 GPa, which is a bulk modulus of 30.9 GPa. Each 1% of volume changes a by 0.04%, b by 0.15% and c by 0.81%.", "The r²SCAN+rVV10 gap changes by −155 meV when squeezed and by +149 meV when stretched, so dE/d ln V is 7.59 eV and dE/dP is −245.7 meV per GPa.", "The least direct gap changes by −124 meV when squeezed and by +123 meV when stretched, so its dE/d ln V is 6.19 eV and its dE/dP is −200.4 meV per GPa."]}, "run_times": {"this_property": ["r²SCAN+rVV10 relaxation in a fixed cell, 8 runs (10 atoms, 160 k-points): from 10 s (2 steps) to 28 s (4 steps) on 16 vCPUs (AMD EPYC), summing to 2.8 min.", "r²SCAN+rVV10 single point with band energies, 2 runs (10 atoms, 120 k-points): 9 s (bands at 31 k-points) and 13 s (bands at 35 k-points) on 16 vCPUs (AMD EPYC).", "r²SCAN+rVV10 single point with band energies (10 atoms, 80 k-points, bands at 31 k-points): 34 s on 4 vCPUs (AMD EPYC).", "Together these used 52 vCPU-minutes."]}}